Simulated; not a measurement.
{"formula": "SrCaAu2Ge2", "space_group": "P-3m1", "property": "magnetic moments under pressure", "method": {"name": "r²SCAN, from cells of slightly less and more volume with the shape and atoms relaxed, at 0 K", "program": "dft", "known_error": "In our tests of r²SCAN on three strongly magnetic metals, the net moment's fall with pressure was within 12% of the measured one in two of them, but three times too small in YFe₂, and in 29 crystals whose d ln m/d ln V was 1 or more, another meta-GGA found no magnetic order in half, and typically differed by a factor of two in the rest."}, "notes": ["The values leave out spin–orbit coupling.", "The remaining notes are on the crystal's structure and ground state.", "r²SCAN can give a metal moments that are too large, or that the real one lacks, and can choose the wrong order."], "caution": "Some of these results are doubtful; see the notes after them.", "values": {"log_moment_slope_with_log_volume": null, "hydrostatic_bulk_modulus_GPa": 53.3}, "structure": {"cell": {"a": 4.419, "c": 8.432}, "sites": [["Sr", "1a", 0, 0, 0], ["Ca", "1b", 0, 0, 0.5], ["Au", "2d", "1/3", "2/3", 0.2685], ["Ge", "2d", "1/3", "2/3", 0.737]], "relaxed_in": "r²SCAN", "starting_structure": "a calculated one from the Alexandria database"}, "ground_state": {"method": "r²SCAN", "program": "dft", "energy_above_hull_meV_per_atom": 41, "magnetic_order": "ferromagnetic", "kind_of_order_is_decided_in_this_method": false}, "notes_on_the_results": {"notes": ["With 2% less and more volume (steps of 0.02 in ln V), and the shape and atoms relaxed, in the same magnetic order, the pressure changes by +1.11 and −1.02 GPa, which is a bulk modulus of 53.3 GPa. Each 1% of volume changes a by 0.09% and c by 0.82%.", "The integral of the spin density's size, which is 0.17 μB per atom, changes by +2.17% when squeezed and by −3.81% when stretched. Those make no single slope, as where the spin state changes. The squeezed side alone gives a d ln m/d ln V of −1.09 and the stretched side −1.91, and neither counts as a result.", "The remaining notes are on the crystal's structure and ground state.", "Another structure of this formula, one from our own calculations in space group P-6m2, lies 38 meV per atom below the crystal."]}, "run_times": {"this_property": ["r²SCAN relaxation in a fixed cell, 5 runs (6 atoms, 726 k-points, spin-polarised): from 7 s (1 step) to 56 s (3 steps) on 16 vCPUs, summing to 2.2 min."]}}